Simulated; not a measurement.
{"series": "A free film of a compound in the phase tetragonal (P4₂/nmc) with (101) faces, 5 layers of cations thick, at its crystal's own lattice, with 4 × (O added as a peroxide) on each face of the cell", "what_changes": "the compound", "about": "These values are gathered from the members' own records, and the series may have further members that aren't given here. A pair of members is compared in the methods that have both. The methods disagree on it if two put it in opposite orders, each by more than any stated margin, and it's otherwise too close to tell if one is within that margin. Signs are counted likewise. A percentage is null where the mean size is within the margin. Agreement between methods doesn't show that they're right.", "quantities": [{"quantity": "the mean surface energy of its two faces, against free O2 at 0 K, in J/m²", "methods_and_checks": ["Single points, in VASP unless another code is named, on r²SCAN+rVV10 structures that the learned potential PET-MAD searched, at 0 K with static nuclei. One-shot HSE06 is HSE06's energy and levels on r²SCAN+rVV10's orbitals, without self-consistency. It hasn't been checked against measurements. A search with twice the effort, from another seed, found a lower form, by over 0.02 J/m², in 3 of 34 films with an ending or moved ions that keep their phase. The largest gain was 0.09 J/m², or 8% of their mean surface energy. The records give the forms so found, but a film with no such start may have missed as much."], "members": [{"member": "HfO2", "note": "A film that we count as having left this phase is 0.17 J/m² lower in r²SCAN+rVV10. Any faces with which it leaves its phase are passed over, so its faces needn't be those that it has at other thicknesses. The bare film that its change counts from is only metastable, 0.09 J/m² over one that has left the phase, in r²SCAN+rVV10.", "r²SCAN+rVV10": 2.308, "r²SCAN": 2.201, "PBEsol": 1.906, "LDA": 1.709, "one-shot HSE06": 2.284}, {"member": "ZrO2", "note": "A film that we count as having left this phase is 0.03 J/m² lower in r²SCAN+rVV10. A triplet of the film was tried, and didn't converge.", "r²SCAN+rVV10": 2.119, "r²SCAN": 2.021, "PBEsol": 1.722, "LDA": 1.536, "one-shot HSE06": 2.101}, {"member": "Hf0.5Zr0.5O2", "note": "A film that we count as having left this phase is 0.08 J/m² lower in r²SCAN+rVV10. The bare film that its change counts from is only metastable, 0.03 J/m² over one that has left the phase, in r²SCAN+rVV10.", "r²SCAN+rVV10": 2.151, "r²SCAN": 2.047, "PBEsol": 1.764, "LDA": 1.572, "one-shot HSE06": 2.131}], "agreement": {"margin": 0.02, "all methods": {"on_each_member's_sign": {"agree": 3, "disagree": 0}, "on_each_pair's_order": {"agree": 3, "disagree": 0}}, "r²SCAN against r²SCAN+rVV10": {"on_each_member's_sign": {"agree": 3, "disagree": 0}, "on_each_pair's_order": {"agree": 3, "disagree": 0}, "mean_difference": -0.103, "mean_absolute_difference_as_percent_of_the_mean_size": 4.7, "mean_absolute_difference_in_changes_between_members_as_percent_of_their_mean_size": 4.8}, "PBEsol against r²SCAN+rVV10": {"on_each_member's_sign": {"agree": 3, "disagree": 0}, "on_each_pair's_order": {"agree": 3, "disagree": 0}, "mean_difference": -0.395, "mean_absolute_difference_as_percent_of_the_mean_size": 18.0, "mean_absolute_difference_in_changes_between_members_as_percent_of_their_mean_size": 7.9}, "LDA against r²SCAN+rVV10": {"on_each_member's_sign": {"agree": 3, "disagree": 0}, "on_each_pair's_order": {"agree": 3, "disagree": 0}, "mean_difference": -0.587, "mean_absolute_difference_as_percent_of_the_mean_size": 26.8, "mean_absolute_difference_in_changes_between_members_as_percent_of_their_mean_size": 10.6}, "one-shot HSE06 against r²SCAN+rVV10": {"on_each_member's_sign": {"agree": 3, "disagree": 0}, "on_each_pair's_order": {"agree": 3, "disagree": 0}, "mean_difference": -0.0207, "mean_absolute_difference_as_percent_of_the_mean_size": 0.9, "mean_absolute_difference_in_changes_between_members_as_percent_of_their_mean_size": 3.2}}}, {"quantity": "the film's energy over the compound's usual crystal, against free O2 at 0 K, in meV per cation", "methods_and_checks": ["Single points, in VASP unless another code is named, on r²SCAN+rVV10 structures that the learned potential PET-MAD searched, at 0 K with static nuclei. One-shot HSE06 is HSE06's energy and levels on r²SCAN+rVV10's orbitals, without self-consistency. It hasn't been checked against measurements. A search with twice the effort, from another seed, found a lower form, by over 0.02 J/m², in 3 of 34 films with an ending or moved ions that keep their phase. The largest gain was 0.09 J/m², or 8% of their mean surface energy. The records give the forms so found, but a film with no such start may have missed as much."], "members": [{"member": "HfO2", "note": "A film that we count as having left this phase is 0.17 J/m² lower in r²SCAN+rVV10. Any faces with which it leaves its phase are passed over, so its faces needn't be those that it has at other thicknesses. The bare film that its change counts from is only metastable, 0.09 J/m² over one that has left the phase, in r²SCAN+rVV10.", "r²SCAN+rVV10": 771.7, "r²SCAN": 761.6, "PBEsol": 666.6, "LDA": 591.3, "one-shot HSE06": 792.7}, {"member": "ZrO2", "note": "A film that we count as having left this phase is 0.03 J/m² lower in r²SCAN+rVV10. A triplet of the film was tried, and didn't converge.", "r²SCAN+rVV10": 662.2, "r²SCAN": 653.5, "PBEsol": 567.5, "LDA": 490.7, "one-shot HSE06": 692.8}, {"member": "Hf0.5Zr0.5O2", "note": "A film that we count as having left this phase is 0.08 J/m² lower in r²SCAN+rVV10. The bare film that its change counts from is only metastable, 0.03 J/m² over one that has left the phase, in r²SCAN+rVV10.", "r²SCAN+rVV10": 700.2, "r²SCAN": 690.1, "PBEsol": 603.1, "LDA": 527.0, "one-shot HSE06": 725.4}], "agreement": {"margin": 3.0, "all methods": {"on_each_member's_sign": {"agree": 3, "disagree": 0}, "on_each_pair's_order": {"agree": 3, "disagree": 0}}, "r²SCAN against r²SCAN+rVV10": {"on_each_member's_sign": {"agree": 3, "disagree": 0}, "on_each_pair's_order": {"agree": 3, "disagree": 0}, "mean_difference": -9.63, "mean_absolute_difference_as_percent_of_the_mean_size": 1.4, "mean_absolute_difference_in_changes_between_members_as_percent_of_their_mean_size": 1.3}, "PBEsol against r²SCAN+rVV10": {"on_each_member's_sign": {"agree": 3, "disagree": 0}, "on_each_pair's_order": {"agree": 3, "disagree": 0}, "mean_difference": -99.0, "mean_absolute_difference_as_percent_of_the_mean_size": 13.9, "mean_absolute_difference_in_changes_between_members_as_percent_of_their_mean_size": 9.5}, "LDA against r²SCAN+rVV10": {"on_each_member's_sign": {"agree": 3, "disagree": 0}, "on_each_pair's_order": {"agree": 3, "disagree": 0}, "mean_difference": -175.0, "mean_absolute_difference_as_percent_of_the_mean_size": 24.6, "mean_absolute_difference_in_changes_between_members_as_percent_of_their_mean_size": 8.1}, "one-shot HSE06 against r²SCAN+rVV10": {"on_each_member's_sign": {"agree": 3, "disagree": 0}, "on_each_pair's_order": {"agree": 3, "disagree": 0}, "mean_difference": 25.6, "mean_absolute_difference_as_percent_of_the_mean_size": 3.6, "mean_absolute_difference_in_changes_between_members_as_percent_of_their_mean_size": 8.8}}}, {"quantity": "the film's gap, in eV", "methods_and_checks": ["Single points, in VASP unless another code is named, on r²SCAN+rVV10 structures that the learned potential PET-MAD searched, at 0 K with static nuclei. One-shot HSE06 is HSE06's energy and levels on r²SCAN+rVV10's orbitals, without self-consistency. The crystals' ionisation energies in HSE06, one-shot or self-consistent, against 9 from photoemission on oxides and GaN: 7% off on average (our mark is 10%), and 3 are too large in size; the changes between them are 71% off (mark 50%), and 24 of 27 go the right way. This missed our marks. A search with twice the effort, from another seed, found a lower form, by over 0.02 J/m², in 3 of 34 films with an ending or moved ions that keep their phase. The largest gain was 0.09 J/m², or 8% of their mean surface energy. The records give the forms so found, but a film with no such start may have missed as much. One-shot gaps are wider than self-consistent ones by 10% in TiO2, 32% in CeO2, and within 5% of them in our other compounds that had both."], "members": [{"member": "HfO2", "note": "A film that we count as having left this phase is 0.17 J/m² lower in r²SCAN+rVV10. Any faces with which it leaves its phase are passed over, so its faces needn't be those that it has at other thicknesses. The bare film that its change counts from is only metastable, 0.09 J/m² over one that has left the phase, in r²SCAN+rVV10.", "r²SCAN+rVV10": 3.58, "one-shot HSE06": 5.09}, {"member": "ZrO2", "note": "A film that we count as having left this phase is 0.03 J/m² lower in r²SCAN+rVV10. A triplet of the film was tried, and didn't converge.", "r²SCAN+rVV10": 3.24, "one-shot HSE06": 4.68}, {"member": "Hf0.5Zr0.5O2", "note": "A film that we count as having left this phase is 0.08 J/m² lower in r²SCAN+rVV10. The bare film that its change counts from is only metastable, 0.03 J/m² over one that has left the phase, in r²SCAN+rVV10.", "r²SCAN+rVV10": 3.19, "one-shot HSE06": 4.67}], "agreement": {"margin": 0.05, "one-shot HSE06 against r²SCAN+rVV10": {"on_each_member's_sign": {"agree": 3, "disagree": 0}, "on_each_pair's_order": {"agree": 2, "disagree": 0, "too_close_to_tell": 1}, "mean_difference": 1.48, "mean_absolute_difference_as_percent_of_the_mean_size": 44.3, "mean_absolute_difference_in_changes_between_members_as_percent_of_their_mean_size": 17.9}}}, {"quantity": "the crystal's ionisation energy through the film's faces, as their mean, in eV", "methods_and_checks": ["Single points, in VASP unless another code is named, on r²SCAN+rVV10 structures that the learned potential PET-MAD searched, at 0 K with static nuclei. One-shot HSE06 is HSE06's energy and levels on r²SCAN+rVV10's orbitals, without self-consistency. The crystals' ionisation energies in HSE06, one-shot or self-consistent, against 9 from photoemission on oxides and GaN: 7% off on average (our mark is 10%), and 3 are too large in size; the changes between them are 71% off (mark 50%), and 24 of 27 go the right way. This missed our marks. A search with twice the effort, from another seed, found a lower form, by over 0.02 J/m², in 3 of 34 films with an ending or moved ions that keep their phase. The largest gain was 0.09 J/m², or 8% of their mean surface energy. The records give the forms so found, but a film with no such start may have missed as much. One-shot gaps are wider than self-consistent ones by 10% in TiO2, 32% in CeO2, and within 5% of them in our other compounds that had both."], "members": [{"member": "HfO2", "note": "A film that we count as having left this phase is 0.17 J/m² lower in r²SCAN+rVV10. Any faces with which it leaves its phase are passed over, so its faces needn't be those that it has at other thicknesses. The bare film that its change counts from is only metastable, 0.09 J/m² over one that has left the phase, in r²SCAN+rVV10.", "r²SCAN+rVV10": 8.21, "one-shot HSE06": 8.92}, {"member": "ZrO2", "note": "A film that we count as having left this phase is 0.03 J/m² lower in r²SCAN+rVV10. A triplet of the film was tried, and didn't converge.", "r²SCAN+rVV10": 7.96, "one-shot HSE06": 8.68}, {"member": "Hf0.5Zr0.5O2", "note": "A film that we count as having left this phase is 0.08 J/m² lower in r²SCAN+rVV10. The bare film that its change counts from is only metastable, 0.03 J/m² over one that has left the phase, in r²SCAN+rVV10.", "r²SCAN+rVV10": 7.93, "one-shot HSE06": 8.63}], "agreement": {"margin": 0.05, "one-shot HSE06 against r²SCAN+rVV10": {"on_each_member's_sign": {"agree": 3, "disagree": 0}, "on_each_pair's_order": {"agree": 2, "disagree": 0, "too_close_to_tell": 1}, "mean_difference": 0.71, "mean_absolute_difference_as_percent_of_the_mean_size": 8.8, "mean_absolute_difference_in_changes_between_members_as_percent_of_their_mean_size": 7.1}}}, {"quantity": "the energy of the change from the bare film, against free O2 at 0 K, in eV for each (O added as a peroxide)", "methods_and_checks": ["Single points, in VASP unless another code is named, on r²SCAN+rVV10 structures that the learned potential PET-MAD searched, at 0 K with static nuclei. One-shot HSE06 is HSE06's energy and levels on r²SCAN+rVV10's orbitals, without self-consistency. It hasn't been checked against measurements. A search with twice the effort, from another seed, found a lower form, by over 0.02 J/m², in 3 of 34 films with an ending or moved ions that keep their phase. The largest gain was 0.09 J/m², or 8% of their mean surface energy. The records give the forms so found, but a film with no such start may have missed as much."], "members": [{"member": "HfO2", "note": "A film that we count as having left this phase is 0.17 J/m² lower in r²SCAN+rVV10. Any faces with which it leaves its phase are passed over, so its faces needn't be those that it has at other thicknesses. The bare film that its change counts from is only metastable, 0.09 J/m² over one that has left the phase, in r²SCAN+rVV10.", "r²SCAN+rVV10": 0.524, "r²SCAN": 0.618, "PBEsol": 0.463, "LDA": 0.161, "one-shot HSE06": 0.754}, {"member": "ZrO2", "note": "A film that we count as having left this phase is 0.03 J/m² lower in r²SCAN+rVV10. A triplet of the film was tried, and didn't converge.", "r²SCAN+rVV10": 0.467, "r²SCAN": 0.555, "PBEsol": 0.377, "LDA": 0.089, "one-shot HSE06": 0.667}, {"member": "Hf0.5Zr0.5O2", "note": "A film that we count as having left this phase is 0.08 J/m² lower in r²SCAN+rVV10. The bare film that its change counts from is only metastable, 0.03 J/m² over one that has left the phase, in r²SCAN+rVV10.", "r²SCAN+rVV10": 0.453, "r²SCAN": 0.542, "PBEsol": 0.385, "LDA": 0.09, "one-shot HSE06": 0.669}], "agreement": {"margin": 0.03, "all methods": {"on_each_member's_sign": {"agree": 3, "disagree": 0}, "on_each_pair's_order": {"agree": 2, "disagree": 0, "too_close_to_tell": 1}}, "r²SCAN against r²SCAN+rVV10": {"on_each_member's_sign": {"agree": 3, "disagree": 0}, "on_each_pair's_order": {"agree": 2, "disagree": 0, "too_close_to_tell": 1}, "mean_difference": 0.0903, "mean_absolute_difference_as_percent_of_the_mean_size": 18.8, "mean_absolute_difference_in_changes_between_members_as_percent_of_their_mean_size": 8.5}, "PBEsol against r²SCAN+rVV10": {"on_each_member's_sign": {"agree": 3, "disagree": 0}, "on_each_pair's_order": {"agree": 2, "disagree": 0, "too_close_to_tell": 1}, "mean_difference": -0.073, "mean_absolute_difference_as_percent_of_the_mean_size": 15.2, "mean_absolute_difference_in_changes_between_members_as_percent_of_their_mean_size": 40.8}, "LDA against r²SCAN+rVV10": {"on_each_member's_sign": {"agree": 3, "disagree": 0}, "on_each_pair's_order": {"agree": 2, "disagree": 0, "too_close_to_tell": 1}, "mean_difference": -0.368, "mean_absolute_difference_as_percent_of_the_mean_size": 76.5, "mean_absolute_difference_in_changes_between_members_as_percent_of_their_mean_size": 21.1}, "one-shot HSE06 against r²SCAN+rVV10": {"on_each_member's_sign": {"agree": 3, "disagree": 0}, "on_each_pair's_order": {"agree": 2, "disagree": 0, "too_close_to_tell": 1}, "mean_difference": 0.215, "mean_absolute_difference_as_percent_of_the_mean_size": 44.7, "mean_absolute_difference_in_changes_between_members_as_percent_of_their_mean_size": 42.3}}}, {"quantity": "the mean surface stress, in N/m", "methods_and_checks": ["Single points, in VASP unless another code is named, on r²SCAN+rVV10 structures that the learned potential PET-MAD searched, at 0 K with static nuclei. One-shot HSE06 is HSE06's energy and levels on r²SCAN+rVV10's orbitals, without self-consistency. It hasn't been checked against measurements. A search with twice the effort, from another seed, found a lower form, by over 0.02 J/m², in 3 of 34 films with an ending or moved ions that keep their phase. The largest gain was 0.09 J/m², or 8% of their mean surface energy. The records give the forms so found, but a film with no such start may have missed as much."], "members": [{"member": "HfO2", "note": "A film that we count as having left this phase is 0.17 J/m² lower in r²SCAN+rVV10. Any faces with which it leaves its phase are passed over, so its faces needn't be those that it has at other thicknesses. The bare film that its change counts from is only metastable, 0.09 J/m² over one that has left the phase, in r²SCAN+rVV10.", "r²SCAN+rVV10": 1.14}, {"member": "ZrO2", "note": "A film that we count as having left this phase is 0.03 J/m² lower in r²SCAN+rVV10. A triplet of the film was tried, and didn't converge.", "r²SCAN+rVV10": -1.33}, {"member": "Hf0.5Zr0.5O2", "note": "A film that we count as having left this phase is 0.08 J/m² lower in r²SCAN+rVV10. The bare film that its change counts from is only metastable, 0.03 J/m² over one that has left the phase, in r²SCAN+rVV10.", "r²SCAN+rVV10": -1.3}]}]}